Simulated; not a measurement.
{"material": "β-AlIn₀.₅Ga₀.₅O₃/β-Al₀.₅Ga₁.₅O₃ on β-AlIn₀.₂₅Ga₀.₇₅O₃(−201)", "family": "junctions of β-Ga₂O₃'s alloys", "design": {"substrate": "beta-AlIn0.25Ga0.75O3", "face": "-201", "first": "beta-AlIn0.5Ga0.5O3", "second": "beta-Al0.5Ga1.5O3"}, "junction": "β-AlIn₀.₅Ga₀.₅O₃/β-Al₀.₅Ga₁.₅O₃ on β-AlIn₀.₂₅Ga₀.₇₅O₃(−201)", "structure": "β-gallia", "substrate": "β-AlIn₀.₂₅Ga₀.₇₅O₃", "face": "(−201)", "method": {"program": "dft", "version": "0.2.0 for most permittivities and relaxations of superlattices", "settings": "PAW at 520 eV. Each layer is relaxed in r²SCAN as a strained bulk crystal. Its band edges are those of a dielectric-dependent hybrid, which is PBE0 with its share of exact exchange set once to the inverse of the layer's electronic permittivity in r²SCAN. r²SCAN adds the shifts from a finer k-mesh and from spin–orbit coupling. The potentials at the atoms of an r²SCAN superlattice line up the two layers, whose middles are held while the interfaces relax, and the barriers are the mean of its two interfaces'."}, "check_against_measurements": {"summary": "The barrier for electrons was compared with 10 measured junctions of β-(Al,Ga)₂O₃ on β-Ga₂O₃ (Bhuiyan et al., 2020, 2021 and 2023; Wakabayashi et al., 2018), each a valence offset from photoemission plus measured gaps, with up to 52% Al, which was rounded to eighths. Its mean error was 0.07 eV in a value and 0.12 eV in a change between two junctions, but nine of the ten come from one laboratory and are uncertain by 0.15 to 0.2 eV, and four are on (100), which isn't offered here since its calculated value depends by up to 0.2 eV on where the alloy's cell is cut. The barrier for holes, on which the type of alignment rests, failed its check, and the face's effect, alloys with In or more Al, other substrates and the gaps are unchecked.", "properties": {"barrier for electrons": {"bar": "met", "least_change_taken_as_resolved": "0.2 eV"}}, "failed": {"barrier for holes": "an error in a change of 0.133 eV, against a bar of 0.06 and 0.125 for predicting no change"}}, "warnings": "An alloy is one small ordered cell, the interfaces are undoped, and the atoms don't vibrate. Whether a layer could be grown, or would relax its strain, separate or take another structure, is untested.", "definitions": "The barrier for electrons is the second layer's conduction edge less the first's, and that for holes is the first's valence edge less the second's. Of the four methods, the last is the result, and the only one that the check against measurements speaks of. The substrate only sets the lattice in the plane. Strain is positive under tension, against a lattice that in an alloy is interpolated linearly between calculated ones.", "barriers_from_the_first_layer_into_the_second_eV": {"r²SCAN": {"electrons": 0.041, "holes": 0.342}, "HSE06": {"electrons": 0.107, "holes": 0.332}, "dielectric-dependent hybrid": {"electrons": 0.083, "holes": 0.255}, "that hybrid with spin–orbit coupling": {"electrons": 0.083, "holes": 0.254}}, "calculated_alignment": "between straddling and staggered, as one barrier is under 0.1 eV", "layers": [{"material": "β-AlIn₀.₅Ga₀.₅O₃", "is_an_ordered_model_of_an_alloy": true, "strains_along_the_cell_vectors_in_the_plane_percent": [-1.73, -1.53], "principal_strains_in_the_plane_percent": [-1.73, -1.53], "strain_along_the_growth_percent": 1.72, "mean_bonds_A": {"In–O": 2.125, "Al–O": 1.964, "Al–O in tetrahedra": 1.787, "Ga–O in tetrahedra": 1.827}, "electronic_permittivity_r2scan": 3.44, "share_of_exact_exchange": 0.291, "orbitals_of_the_edges_r2scan": {"valence": {"O 2s": 0.005, "O 2p": 0.97, "Al 3p": 0.017}, "conduction": {"O 2s": 0.264, "O 2p": 0.138, "In 5s": 0.233, "In 5p": 0.025, "Al 3s": 0.101, "Al 3p": 0.01, "Ga 4s": 0.227}}, "gap_eV": {"r²SCAN": 2.908, "HSE06": 3.982, "dielectric-dependent hybrid": 5.121, "that hybrid with spin–orbit coupling": 5.122}, "structure_before_relaxing_A": {"symbols": ["O", "O", "O", "O", "O", "O", "O", "O", "O", "O", "O", "O", "In", "Al", "In", "Al", "Al", "Ga", "Al", "Ga"], "cell": [[14.720552, 0.0, 0.0], [0.0, 3.021, 0.0], [3.475408, 0.0, 4.73889]], "positions": [[3.300819, 0.0, 1.028339], [10.661095, 1.5105, 1.028339], [13.056251, 0.0, 1.042556], [5.695975, 1.5105, 1.042556], [8.222377, 0.0, 1.255806], [15.582653, 1.5105, 1.255806], [9.973583, 0.0, 3.483084], [2.613307, 1.5105, 3.483084], [5.139709, 0.0, 3.696334], [12.499985, 1.5105, 3.696334], [14.895141, 0.0, 3.710551], [7.534865, 1.5105, 3.710551], [5.02584, 0.0, 0.028433], [12.386116, 1.5105, 0.028433], [13.17012, 0.0, 4.710457], [5.809844, 1.5105, 4.710457], [14.733734, 0.0, 1.824473], [7.373458, 1.5105, 1.824473], [3.462226, 0.0, 2.914418], [10.822501, 1.5105, 2.914418]]}, "structure_after_relaxing_A": {"symbols": ["O", "O", "O", "O", "O", "O", "O", "O", "O", "O", "O", "O", "In", "Al", "In", "Al", "Al", "Ga", "Al", "Ga"], "cell": [[14.720552, 0.0, 0.0], [0.0, 3.021, 0.0], [3.416084, 0.0, 4.7732]], "positions": [[3.080282, 0.0, 1.151905], [10.899435, 1.5105, 0.983854], [13.214021, -0.0, 0.891535], [5.617508, 1.5105, 1.292071], [8.141297, 0.0, 1.346692], [15.492874, 1.5105, 1.299599], [9.995339, -0.0, 3.426509], [2.643761, 1.5105, 3.473601], [4.922615, 0.0, 3.881665], [12.519128, 1.5105, 3.481129], [15.056354, -0.0, 3.621296], [7.237201, 1.5105, 3.789347], [4.949974, 0.0, 0.048071], [12.578931, 1.5105, -0.073413], [13.186662, -0.0, 4.725129], [5.557704, 1.5105, 4.846613], [14.74402, -0.0, 1.819933], [7.284557, 1.5105, 1.952455], [3.392616, 0.0, 2.953267], [10.852079, 1.5105, 2.820745]]}}, {"material": "β-Al₀.₅Ga₁.₅O₃", "is_an_ordered_model_of_an_alloy": true, "strains_along_the_cell_vectors_in_the_plane_percent": [0.84, 0.47], "principal_strains_in_the_plane_percent": [0.47, 0.84], "strain_along_the_growth_percent": -0.53, "mean_bonds_A": {"Al–O": 1.947, "Ga–O": 1.996, "Ga–O in tetrahedra": 1.846}, "electronic_permittivity_r2scan": 3.57, "share_of_exact_exchange": 0.28, "orbitals_of_the_edges_r2scan": {"valence": {"O 2p": 0.984, "Ga 3d": 0.01}, "conduction": {"O 2s": 0.306, "O 2p": 0.045, "Al 3s": 0.077, "Ga 4s": 0.561, "Ga 4p": 0.01}}, "gap_eV": {"r²SCAN": 3.29, "HSE06": 4.42, "dielectric-dependent hybrid": 5.459, "that hybrid with spin–orbit coupling": 5.459}, "structure_before_relaxing_A": {"symbols": ["O", "O", "O", "O", "O", "O", "O", "O", "O", "O", "O", "O", "Al", "Ga", "Al", "Ga", "Ga", "Ga", "Ga", "Ga"], "cell": [[14.720552, 0.0, 0.0], [0.0, 3.021, 0.0], [3.385114, 0.0, 4.633853]], "positions": [[3.281225, 0.0, 1.005546], [10.641501, 1.5105, 1.005546], [13.036386, 0.0, 1.019448], [5.67611, 1.5105, 1.019448], [8.198449, 0.0, 1.227971], [15.558725, 1.5105, 1.227971], [9.907217, 0.0, 3.405882], [2.546941, 1.5105, 3.405882], [5.06928, 0.0, 3.614405], [12.429556, 1.5105, 3.614405], [14.82444, 0.0, 3.628307], [7.464165, 1.5105, 3.628307], [5.025298, 0.0, 0.027803], [12.385574, 1.5105, 0.027803], [13.080367, 0.0, 4.60605], [5.720091, 1.5105, 4.60605], [14.698971, 0.0, 1.784033], [7.338695, 1.5105, 1.784033], [3.406695, 0.0, 2.84982], [10.766971, 1.5105, 2.84982]]}, "structure_after_relaxing_A": {"symbols": ["O", "O", "O", "O", "O", "O", "O", "O", "O", "O", "O", "O", "Al", "Ga", "Al", "Ga", "Ga", "Ga", "Ga", "Ga"], "cell": [[14.720552, 0.0, 0.0], [0.0, 3.021, 0.0], [3.427, 0.0, 4.627387]], "positions": [[3.371544, 0.0, 0.983746], [10.601924, 1.5105, 1.003264], [13.030038, -0.0, 1.026991], [5.703989, 1.5105, 0.955733], [8.244117, 0.0, 1.186205], [15.584418, 1.5105, 1.217338], [9.903435, -0.0, 3.441182], [2.563134, 1.5105, 3.410049], [5.117514, 0.0, 3.600396], [12.443563, 1.5105, 3.671654], [14.776008, -0.0, 3.643641], [7.545628, 1.5105, 3.624123], [5.04889, 0.0, 0.003777], [12.349886, 1.5105, 0.021369], [13.098662, -0.0, 4.623609], [5.797666, 1.5105, 4.606018], [14.700148, -0.0, 1.780798], [7.360727, 1.5105, 1.756448], [3.447404, 0.0, 2.846589], [10.786825, 1.5105, 2.870939]]}}], "superlattice": {"thicknesses_A": {"β-Al₀.₅Ga₁.₅O₃": 13.9, "β-AlIn₀.₅Ga₀.₅O₃": 14.3}, "atoms_held": [1, 4, 7, 10, 13, 16, 19, 22, 25, 28, 31, 34, 37, 40, 43, 46, 49, 52, 55, 58, 61, 64, 67, 70, 73, 76, 79, 82, 85, 88, 91, 94, 97, 100, 103, 106, 109, 112, 115, 118], "structure_before_relaxing_A": {"symbols": ["O", "O", "O", "O", "O", "O", "O", "O", "O", "O", "O", "O", "O", "O", "O", "O", "O", "O", "O", "O", "O", "O", "O", "O", "O", "O", "O", "O", "O", "O", "O", "O", "O", "O", "O", "O", "Al", "Al", "Al", "Ga", "Ga", "Ga", "Al", "Al", "Al", "Ga", "Ga", "Ga", "Ga", "Ga", "Ga", "Ga", "Ga", "Ga", "Ga", "Ga", "Ga", "Ga", "Ga", "Ga", "O", "O", "O", "O", "O", "O", "O", "O", "O", "O", "O", "O", "O", "O", "O", "O", "O", "O", "O", "O", "O", "O", "O", "O", "O", "O", "O", "O", "O", "O", "O", "O", "O", "O", "O", "O", "In", "In", "In", "Al", "Al", "Al", "In", "In", "In", "Al", "Al", "Al", "Al", "Al", "Al", "Ga", "Ga", "Ga", "Al", "Al", "Al", "Ga", "Ga", "Ga"], "cell": [[14.720552, 0.0, 0.0], [0.0, 3.021, 0.0], [5.8087, 0.0, 28.201761]], "positions": [[3.371544, 0.0, 0.983746], [6.798544, 0.0, 5.611133], [10.225544, 0.0, 10.23852], [10.601924, 1.5105, 1.003264], [14.028924, 1.5105, 5.630651], [2.735372, 1.5105, 10.258038], [13.030038, 0.0, 1.026991], [1.736486, 0.0, 5.654378], [5.163486, 0.0, 10.281765], [5.703989, 1.5105, 0.955733], [9.130989, 1.5105, 5.58312], [12.557989, 1.5105, 10.210507], [8.244117, 0.0, 1.186205], [11.671117, 0.0, 5.813592], [15.098117, 0.0, 10.440979], [0.863866, 1.5105, 1.217338], [4.290866, 1.5105, 5.844725], [7.717866, 1.5105, 10.472112], [9.903435, 0.0, 3.441182], [13.330435, 0.0, 8.068569], [16.757435, 0.0, 12.695956], [2.563134, 1.5105, 3.410049], [5.990134, 1.5105, 8.037436], [9.417134, 1.5105, 12.664823], [5.117514, 0.0, 3.600396], [8.544514, 0.0, 8.227783], [11.971514, 0.0, 12.85517], [12.443563, 1.5105, 3.671654], [15.870563, 1.5105, 8.299041], [4.577011, 1.5105, 12.926428], [14.776008, 0.0, 3.643641], [3.482456, 0.0, 8.271028], [6.909456, 0.0, 12.898415], [7.545628, 1.5105, 3.624123], [10.972628, 1.5105, 8.25151], [14.399628, 1.5105, 12.878897], [5.04889, 0.0, 0.003777], [8.47589, 0.0, 4.631164], [11.90289, 0.0, 9.258551], [12.349886, 1.5105, 0.021369], [1.056334, 1.5105, 4.648756], [4.483334, 1.5105, 9.276143], [13.098662, 0.0, 4.623609], [16.525662, 0.0, 9.250996], [5.23211, 0.0, 13.878383], [5.797666, 1.5105, 4.606018], [9.224666, 1.5105, 9.233405], [12.651666, 1.5105, 13.860792], [14.700148, 0.0, 1.780798], [3.406596, 0.0, 6.408185], [6.833596, 0.0, 11.035572], [7.360727, 1.5105, 1.756448], [10.787727, 1.5105, 6.383835], [14.214727, 1.5105, 11.011222], [3.447404, 0.0, 2.846589], [6.874404, 0.0, 7.473976], [10.301404, 0.0, 12.101363], [10.786825, 1.5105, 2.870939], [14.213825, 1.5105, 7.498326], [2.920273, 1.5105, 12.125713], [13.361282, 0.0, 15.034066], [16.777366, 0.0, 19.807266], [5.472898, 0.0, 24.580466], [6.459883, 1.5105, 14.866015], [9.875967, 1.5105, 19.639215], [13.292051, 1.5105, 24.412415], [8.774469, 0.0, 14.773696], [12.190553, 0.0, 19.546896], [15.606637, 0.0, 24.320096], [15.898508, 1.5105, 15.174232], [4.59404, 1.5105, 19.947432], [8.010124, 1.5105, 24.720632], [3.701745, 0.0, 15.228853], [7.117829, 0.0, 20.002053], [10.533913, 0.0, 24.775253], [11.053322, 1.5105, 15.18176], [14.469406, 1.5105, 19.95496], [17.88549, 1.5105, 24.72816], [5.555787, 0.0, 17.30867], [8.971871, 0.0, 22.08187], [12.387955, 0.0, 26.85507], [12.924761, 1.5105, 17.355762], [16.340845, 1.5105, 22.128962], [19.756929, 1.5105, 26.902162], [15.203615, 0.0, 17.763826], [18.619699, 0.0, 22.537026], [7.315231, 0.0, 27.310226], [8.079576, 1.5105, 17.36329], [11.49566, 1.5105, 22.13649], [14.911744, 1.5105, 26.90969], [10.616802, 0.0, 17.503457], [14.032886, 0.0, 22.276657], [17.44897, 0.0, 27.049857], [17.518201, 1.5105, 17.671508], [6.213733, 1.5105, 22.444708], [9.629817, 1.5105, 27.217908], [15.230974, 0.0, 13.930232], [3.926506, 0.0, 18.703432], [7.34259, 0.0, 23.476632], [8.139379, 1.5105, 13.808748], [11.555463, 1.5105, 18.581948], [14.971547, 1.5105, 23.355148], [8.74711, 0.0, 18.60729], [12.163194, 0.0, 23.38049], [15.579278, 0.0, 28.15369], [15.838704, 1.5105, 18.728774], [19.254788, 1.5105, 23.501974], [2.14162, 1.5105, 0.073413], [10.304468, 0.0, 15.702094], [13.720552, 0.0, 20.475294], [17.136636, 0.0, 25.248494], [17.565557, 1.5105, 15.834616], [6.261089, 1.5105, 20.607816], [9.677173, 1.5105, 25.381016], [13.673616, 0.0, 16.835428], [17.0897, 0.0, 21.608628], [5.785232, 0.0, 26.381828], [6.412527, 1.5105, 16.702906], [9.828611, 1.5105, 21.476106], [13.244695, 1.5105, 26.249306]]}, "structure_after_relaxing_A": {"symbols": ["O", "O", "O", "O", "O", "O", "O", "O", "O", "O", "O", "O", "O", "O", "O", "O", "O", "O", "O", "O", "O", "O", "O", "O", "O", "O", "O", "O", "O", "O", "O", "O", "O", "O", "O", "O", "Al", "Al", "Al", "Ga", "Ga", "Ga", "Al", "Al", "Al", "Ga", "Ga", "Ga", "Ga", "Ga", "Ga", "Ga", "Ga", "Ga", "Ga", "Ga", "Ga", "Ga", "Ga", "Ga", "O", "O", "O", "O", "O", "O", "O", "O", "O", "O", "O", "O", "O", "O", "O", "O", "O", "O", "O", "O", "O", "O", "O", "O", "O", "O", "O", "O", "O", "O", "O", "O", "O", "O", "O", "O", "In", "In", "In", "Al", "Al", "Al", "In", "In", "In", "Al", "Al", "Al", "Al", "Al", "Al", "Ga", "Ga", "Ga", "Al", "Al", "Al", "Ga", "Ga", "Ga"], "cell": [[14.720552, 0.0, 0.0], [0.0, 3.021, 0.0], [5.8087, 0.0, 28.201761]], "positions": [[3.263124, -0.0, 0.943516], [6.798544, 0.0, 5.611133], [10.216688, 0.0, 10.251513], [10.799333, 1.5105, 1.030844], [14.028924, 1.5105, 5.630651], [2.754192, 1.5105, 10.224092], [13.139259, -0.0, 0.909479], [1.736486, 0.0, 5.654378], [5.161848, 0.0, 10.315414], [5.576352, 1.5105, 0.929301], [9.130989, 1.5105, 5.58312], [12.53952, 1.5105, 10.196537], [8.018477, -0.0, 1.245046], [11.671117, 0.0, 5.813592], [15.107495, 0.0, 10.471969], [0.931813, 1.5105, 1.216828], [4.290866, 1.5105, 5.844725], [7.699764, 1.5105, 10.454959], [9.894057, -0.0, 3.410193], [13.330435, 0.0, 8.068569], [16.983075, 0.0, 12.637115], [2.581236, 1.5105, 3.427202], [5.990134, 1.5105, 8.037436], [9.349187, 1.5105, 12.665333], [5.119152, -0.0, 3.566747], [8.544514, 0.0, 8.227783], [11.862292, 0.0, 12.972683], [12.462032, 1.5105, 3.685624], [15.870563, 1.5105, 8.299041], [4.704647, 1.5105, 12.95286], [14.784864, -0.0, 3.630648], [3.482456, 0.0, 8.271028], [7.017876, 0.0, 12.938645], [7.526808, 1.5105, 3.658069], [10.972628, 1.5105, 8.25151], [14.202219, 1.5105, 12.851317], [4.930985, -0.0, -0.010427], [8.47589, 0.0, 4.631165], [11.885791, -0.0, 9.255606], [12.501056, 1.5105, -0.126158], [1.056334, 1.5105, 4.648756], [4.497774, 1.5105, 9.266668], [13.115761, 0.0, 4.626555], [16.525662, 0.0, 9.250997], [5.350015, 0.0, 13.892588], [5.783226, 1.5105, 4.615493], [9.224666, 1.5105, 9.233405], [12.500496, 1.5105, 14.008319], [14.756614, -0.0, 1.751863], [3.406596, 0.0, 6.408185], [6.852045, 0.0, 11.079582], [7.173779, 1.5105, 1.826156], [10.787727, 1.5105, 6.383835], [14.183033, 1.5105, 10.991068], [3.428955, -0.0, 2.802579], [6.874404, 0.0, 7.473976], [10.244937, 0.0, 12.130298], [10.818519, 1.5105, 2.891093], [14.213825, 1.5105, 7.498326], [3.107221, 1.5105, 12.056005], [13.457531, 0.0, 15.076307], [16.777366, 0.0, 19.807266], [5.473122, -0.0, 24.56273], [6.288247, 1.5105, 14.861231], [9.875967, 1.5105, 19.639215], [13.246969, 1.5105, 24.468509], [8.67845, 0.0, 14.869579], [12.190553, 0.0, 19.546896], [15.59048, -0.0, 24.303213], [16.052504, 1.5105, 15.140055], [4.59404, 1.5105, 19.947432], [8.008203, 1.5105, 24.74016], [3.933783, 0.0, 15.17166], [7.117829, 0.0, 20.002053], [10.495265, -0.0, 24.709645], [10.990386, 1.5105, 15.204169], [14.469406, 1.5105, 19.95496], [17.883047, 1.5105, 24.726335], [5.594434, 0.0, 17.374278], [8.971871, 0.0, 22.08187], [12.155917, -0.0, 26.912262], [12.927205, 1.5105, 17.357587], [16.340845, 1.5105, 22.128962], [19.819865, 1.5105, 26.879753], [15.219772, 0.0, 17.780709], [18.619699, 0.0, 22.537026], [7.41125, -0.0, 27.214343], [8.081497, 1.5105, 17.343762], [11.49566, 1.5105, 22.13649], [14.757748, 1.5105, 26.943867], [10.616577, 0.0, 17.521192], [14.032886, 0.0, 22.276657], [17.352721, -0.0, 27.007615], [17.563283, 1.5105, 17.615413], [6.213733, 1.5105, 22.444708], [9.801453, 1.5105, 27.222691], [15.317212, 0.0, 13.919862], [3.926506, 0.0, 18.703432], [7.358925, 0.0, 23.474145], [7.999737, 1.5105, 13.943165], [11.555463, 1.5105, 18.581948], [14.951605, 1.5105, 23.357718], [8.730775, -0.0, 18.609777], [12.163194, 0.0, 23.38049], [15.49304, -0.0, 28.16406], [15.858647, 1.5105, 18.726204], [19.254788, 1.5105, 23.501974], [2.281263, 1.5105, -0.061004], [10.246493, 0.0, 15.74484], [13.720552, 0.0, 20.475294], [17.113249, -0.0, 25.205206], [17.746144, 1.5105, 15.753241], [6.261089, 1.5105, 20.607816], [9.699036, 1.5105, 25.381754], [13.697002, 0.0, 16.878716], [17.0897, 0.0, 21.608628], [5.843207, -0.0, 26.339082], [6.390664, 1.5105, 16.702168], [9.828611, 1.5105, 21.476106], [13.064108, 1.5105, 26.330681]]}}, "run_times": ["r²SCAN relaxation of a strained layer in the DFT code, 2 runs (20 atoms): 37 to 43 s each on 16 vCPUs (Intel Xeon).", "r²SCAN bands and permittivity of a strained layer in the DFT code, 2 runs (20 atoms): 84 to 91 s each on 16 vCPUs (Intel Xeon).", "r²SCAN, HSE06, dielectric-dependent hybrid and spin–orbit levels of a strained layer in the DFT code, 2 runs (20 atoms): 31 to 35 s each on 16 vCPUs (AMD EPYC).", "r²SCAN relaxation of the superlattice (120 atoms): 46 s on 16 vCPUs (Intel Xeon)."]}